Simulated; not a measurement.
{"subject": "Segregation of Ni in place of Ti to the coincidence interface of C54 TiSi2(001) with two sheets of graphene", "series": ["Guests in place of Ti at the coincidence interface of C54 TiSi2(001) with two sheets of graphene, in which the guest changes", "Ni in place of Ti at the interfaces of TiSi2 (C54), in which the other material or the faces that meet changes"], "method": "Plane-wave PAW r²SCAN+rVV10, at a cutoff of 480 eV, with no spin–orbit coupling, zero-point energy or entropy. The periodic cell has 111 sites and one guest for every 0.59 nm² of the interface, 8.2 Å from its images. Its size is fixed, and its second interface, whose atoms are held, is 16.0 Å away across the TiSi2. The learned potential PET-MAD proposed forms at the interface from 52 starts. r²SCAN+rVV10 relaxed 4 of those forms, mostly the likeliest to be lowest. The perfect crystal, in a cell of 96 sites, was searched likewise. Throughout, the perfect crystal included, the guest replaces one Ti atom. It may prefer another sort of site, which isn't compared here. A guest beside a vacancy wasn't tried, and a large one may lie lower there. Nor was it tried on the sites of the C or inside that, where it may lie lower. Relaxations ran to 0.015 eV/Å, looser than the program's default, on 6 k-points with a Gaussian smearing of 0.25 eV. Each energy is a single point on 41 k-points, at a smearing of 0.15 eV, with a search for lower electronic states, extrapolated to no smearing. In those the program solves a few k-points and interpolates to the rest, which isn't its default, and the search's trials take a coarser mesh. The other cells' meshes are about as dense. The other methods are such single points on r²SCAN+rVV10's lowest structures, scaled to their own volume of TiSi2: rev-vdW-DF2 (390 eV, lengths × 1.0059) and RPBE+D4 (390 eV, lengths × 0.9936). Neighbours are an element's atoms up to 1.25 times as far as its nearest. A segregation energy is a form's energy less that of the guest's lowest form in the perfect crystal, so a negative one means that the interface binds it. Whether the guest would dissolve or precipitate isn't tested.", "known_errors": "In our tests on 6 cases at interfaces, twice the area moved the lowest segregation energy by 0.04 eV on average (8% of the mean size, and at most 0.11 eV), and the change in the work of separation by 0.07 eV on average (8% of the mean size, and at most 0.18 eV). Harder searches on other potentials found a form over 0.05 eV lower, in the bulk or at the interface, in none of 20 random cases, and on the faces in 4 of 20. None of those tests had a compound wire or SiO2. ", "lab_check": "Too few measurements could be compared to pass or fail our segregation energies at interfaces. Against the only one, a loosely measured enthalpy at Al's interface with Al₂O₃, r²SCAN bound the guest too weakly, by 57% of the measured size.", "clean_interface": {"method": "r²SCAN+rVV10", "surface_cells_of_wire_and_partner": [1, 4], "angle_between_their_shortest_lattice_vectors_deg": 0.1, "wire_strain_percent": 0, "partner_principal_strains_percent": [-2.8, -3.4], "wire_thickness_A": 16.0, "partner_thickness_A": 6.6, "wire_atoms_in_a_full_layer": 9, "wire_atoms_added_at_the_interface": 0, "wires_outer_layers": [{"atoms": 1, "spacing_from_the_partners_first_layer_A": 2.15}, {"atoms": 8, "spacing_from_the_partners_first_layer_A": 3.26}], "pairs_across_the_interface": {"Si-C": {"shortest_A": 3.19}, "Ti-C": {"shortest_A": 2.44, "within_2.83_A": {"pairs_per_nm2": 10.2, "mean_A": 2.48}}}, "parted_face": "The faces keep the interface's own arrangement or number of atoms, so they aren't both perfect.", "work_of_adhesion_against_a_perfect_face_J_m2": 0.44, "work_of_parting_one_layer_within_the_wire_J_m2": 3.76, "found_by": "learned potentials' searches over translations and the number of the wire's formula units, with the lowest forms relaxed in r²SCAN+rVV10. The orientation and termination were chosen, and the interface was kept sharp.", "antisites": "The clean interface already has Si on a site of the crystal's Ti (2.0 Å from the plane). Sites here are named by their atoms in the clean cell. So a guest or vacancy in such an atom's place is really on the other sublattice, and its binding includes that antisite's removal, while the other element in its place restores the crystal's order."}, "doubts": ["Some of these results are doubtful; see the notes after them."], "in_the_perfect_crystal": [{"form": "in place of Ti", "r²SCAN+rVV10": {"site_without_the_guest": {"neighbours": "10 Si at a mean 2.66 Å and 4 Ti at a mean 3.19 Å", "Voronoi_volume_A3": 14.0}, "guest_to_neighbours_A": {"Si": [2.49, 2.49, 2.49, 2.49, 2.78, 2.78, 2.79, 2.79, 2.84, 2.85], "Ti": [3.2, 3.2, 3.21, 3.21]}, "guest_Voronoi_volume_A3": 14.0, "largest_move_of_the_host_A": 0.07, "guest_Bader_charge_e": -0.17}}], "at_the_interface": [{"form": "in place of Ti, 1.6 Å from the plane", "such_places_per_nm2": 1.7, "r²SCAN+rVV10": {"site_without_the_guest": {"neighbours": "7 Si at a mean 2.59 Å, 6 C at a mean 3.51 Å and 3 Ti at a mean 3.24 Å", "Voronoi_volume_A3": 16.2}, "guest_off_that_site_A": 0.46, "guest_to_neighbours_A": {"Si": [2.26, 2.29, 2.42, 2.46, 2.48, 2.65, 2.66], "Ti": [2.94, 2.97, 3.39]}, "guest_Voronoi_volume_A3": 14.7, "largest_move_of_the_host_A": 0.18, "guest_Bader_charge_e": -0.45, "segregation_energy_eV": -1.48}}, {"form": "off its site, 2.1 Å from the plane, with one Ti site left empty 1.8 Å away", "such_places_per_nm2": 1.7, "r²SCAN+rVV10": {"site_without_the_guest": {"neighbours": "6 C at a mean 2.48 Å, 4 Si at a mean 2.63 Å and 3 Ti at a mean 3.31 Å", "Voronoi_volume_A3": 14.8}, "guest_off_that_site_A": 1.78, "guest_to_neighbours_A": {"Si": [2.17, 2.29, 2.32, 2.32, 2.38], "Ti": [2.64, 2.69, 3.16]}, "guest_Voronoi_volume_A3": 14.6, "largest_move_of_the_host_A": 0.56, "guest_Bader_charge_e": -0.74, "segregation_energy_eV": -1.44}}, {"form": "in place of Ti, 3.8 Å from the plane (the tightest site)", "such_places_per_nm2": 1.7, "r²SCAN+rVV10": {"site_without_the_guest": {"neighbours": "10 Si at a mean 2.62 Å and 4 Ti at a mean 3.19 Å", "Voronoi_volume_A3": 13.4}, "guest_to_neighbours_A": {"Si": [2.33, 2.41, 2.43, 2.49, 2.54, 2.64, 2.65, 2.72, 2.87], "Ti": [2.96, 3.14, 3.32, 3.4]}, "guest_Voronoi_volume_A3": 12.8, "largest_move_of_the_host_A": 0.31, "guest_Bader_charge_e": -0.32, "segregation_energy_eV": -0.11}}], "lowest_form": {"segregation_energy_eV": {"r²SCAN+rVV10": -1.48, "rev-vdW-DF2": -1.33, "RPBE+D4": -1.1}, "agreement": "The methods agree on the sign. In r²SCAN+rVV10, rev-vdW-DF2 and RPBE+D4 the interface binds the guest. They span 0.38 eV, or 26% of the largest."}, "cohesion": {"method": "The cell is parted between its two materials by 13 Å of vacuum, with a dipole correction, and relaxed. The change in the work of separation is the guest's energy on the faces less that in its lowest form at the interface (Rice and Wang's measure), so a positive one strengthens it and a negative one embrittles it. This is ideal brittle parting, with no plasticity, and it matters only as far as the guest gathers there. r²SCAN+rVV10 relaxed 3 of the potential's forms on the faces. The two materials stay joined at the cell's second interface.", "lab_check": "This sort missed its lab check, of the sign of a guest's effect on adhesion. With the guest in the lowest form that counted on either face, r²SCAN (in some cases r²SCAN+rVV10) had the right sign in 12 of 13 cases where it lowers a measured adhesion, and in 6 of 11 where it raises one (3 of 11 before we found values on oxides' faces unsound, and stopped counting them). With the guest kept on the wire's face those were 9 of 13 and 9 of 11. Most of the measurements are loose, and a bare face can be far more reactive than a real one.", "doubts": ["Some of these results are doubtful; see the notes after them."], "with_the_guest_on_the_face_of_the_wire": {"form": "in place of Ti, 0.8 Å beneath the outermost plane of the face of TiSi2, though open to the vacuum", "r²SCAN+rVV10": {"site_without_the_guest": {"neighbours": "6 Si at a mean 2.65 Å and 3 Ti at a mean 3.00 Å"}, "guest_off_that_site_A": 0.93, "guest_to_neighbours_A": {"Si": [2.2, 2.28, 2.32, 2.32, 2.39], "Ti": [2.67, 2.68, 3.07]}, "largest_move_of_the_host_A": 0.5, "guest_Bader_charge_e": -0.71, "change_in_work_function_eV": 0.16, "segregation_energy_eV": -2.18}, "change_in_work_of_separation_eV_per_guest": {"r²SCAN+rVV10": -0.69, "rev-vdW-DF2": -0.62, "RPBE+D4": -0.39}, "at_this_coverage": {"r²SCAN+rVV10": {"J_m2": -0.19, "percent_of_the_clean_work": -33.6}}, "agreement": "The methods agree on the sign. In r²SCAN+rVV10, rev-vdW-DF2 and RPBE+D4 it lowers the work of this parting, which may not be the easiest. They span 0.30 eV, or 43% of the largest."}, "with_the_guest_on_the_face_of_the_other_material": "No form there counted, so there's no value, though that parting may be the easier one.", "notes_on_the_results": {"doubts": ["So its faces are metastable, and the value of a guest that disturbs them is unsure by up to about 0.4 eV."]}}, "structure": {"about": "The lowest form at the interface, relaxed in r²SCAN+rVV10, in Å, from the guest outwards. The interface is normal to z.", "cell": [[7.103, 4.125, 0.0], [-7.145, 4.125, 0.0], [0.772, -0.391, 22.646]], "atoms": "Ni 0.00 0.00 0.00; Si -0.07 1.37 -1.80; Si 0.00 -1.38 -1.83; Si -1.07 -2.17 0.09; Si -0.07 2.43 0.38; Si 2.11 -1.23 0.45; Si -2.26 1.29 0.51; Si 2.29 1.28 0.43; Ti 2.33 -0.04 -1.79; Ti -2.46 -0.14 -1.65; Ti -2.90 -1.03 1.44; C -0.46 0.22 3.70; Si 2.24 2.54 -1.75; C 0.73 -0.47 3.76; Si -2.45 2.58 -1.67; C -1.64 -0.47 3.57; Si 2.41 -2.64 -1.74; C -0.47 1.59 3.72; Si 1.07 0.60 -3.90; Si -1.25 -0.74 -3.85; C 1.91 0.22 3.73; C 0.73 -1.84 3.71; C -1.63 -1.84 3.46; Ti -0.08 4.07 -1.58; C -0.44 -2.53 3.55; C 0.71 2.28 3.70; C 1.90 1.59 3.67; Ti -1.29 1.98 -3.88; Ti 1.15 -2.14 -3.87; C -2.84 0.23 3.60; Ti 4.58 -0.16 0.44; C -1.66 2.28 3.67; C 3.10 -0.47 3.66; Si -4.85 -0.03 0.09; C 1.92 -2.53 3.75; C -2.85 1.60 3.70; Si 4.64 1.23 -1.73; C 3.11 -1.84 3.75; C 3.08 2.28 3.54; C 0.70 3.66 3.66; Si 1.11 3.40 -3.82; Si 3.57 -0.76 -3.88; Si -3.67 0.57 -3.84; C -4.03 -0.47 3.59; C 4.28 0.21 3.46; Ti 3.49 1.98 -3.85; C 4.28 1.59 3.41; Si 1.16 -0.75 -6.00; Si -1.28 0.59 -5.99; C -5.22 0.23 3.68; Ti 1.11 2.00 -5.98; Ti -1.24 -2.15 -5.97; C 5.48 -0.47 3.52; C -0.46 0.21 6.91; Si 3.46 0.59 -5.98; Si -1.24 3.39 -5.98; C -0.45 -1.16 6.89; Si -3.59 -0.75 -5.97; Si 5.87 0.59 -3.80; C 0.72 0.90 6.95; C -1.65 0.90 6.89; C 1.91 0.21 6.97; C 0.73 -1.85 6.95; Ti -3.63 1.98 -5.99; C -1.64 -1.85 6.86; C 1.92 -1.16 6.98; C 0.71 2.28 6.95; C -1.66 2.28 6.91; C -2.84 0.21 6.90; C -2.83 -1.16 6.88; C -0.48 2.97 6.92; C 6.66 0.22 3.55; C 3.10 0.90 6.93; C 0.74 -3.22 6.95; C 1.90 2.96 6.95; C 3.11 -1.85 6.97; C 3.09 2.28 6.92; C -4.03 0.90 6.95; Ti -0.06 -0.08 -8.11; C 4.29 0.21 6.90; C 4.29 -1.16 6.92; Si -6.04 0.59 -5.98; Si 2.34 1.30 -8.10; Si -0.12 2.67 -8.10; Si 2.28 -1.46 -8.11; Si -2.41 1.30 -8.10; Si -0.01 -2.82 -8.10; Si -2.46 -1.46 -8.10; C -5.21 0.21 6.97; C 5.47 0.90 6.87; Ti 4.68 -0.07 -8.10; Ti -4.81 -0.08 -8.10; C 6.66 0.21 6.91; Si -0.06 1.32 -10.22; Si -0.08 -1.47 -10.23; Si -0.37 -1.18 10.31; Ti -0.48 1.60 10.27; Si 1.77 0.27 10.32; Ti 2.31 -0.08 -10.27; Ti -2.44 -0.08 -10.26; Si -2.96 0.26 10.31; Ti 1.91 -2.53 10.26; Si 2.28 2.65 -10.22; Si -2.47 2.65 -10.22; Si 2.00 2.93 10.32; Ti -0.09 4.05 -10.27; Ti 4.26 1.60 10.27; Si 4.40 -1.20 10.32; Si 4.69 1.32 -10.22; Si -4.80 1.32 -10.23; Si 6.52 0.27 10.31"}, "notes_on_the_results": {"doubts": ["In RPBE+D4, in the perfect crystal, the program questioned a state or an energy (dispersion_reference_change)."]}, "run_times": ["r²SCAN+rVV10 stresses of the perfect crystal, for its lattice, in the DFT code (6 atoms): 131 s on 16 vCPUs (AMD EPYC).", "relaxations with the learned potential PET-MAD, which propose the guest's sites, 3 runs (96 to 111 atoms): 76 to 235 s each on 16 vCPUs (AMD EPYC, Intel Xeon).", "r²SCAN+rVV10 relaxation, 17 runs (96 to 111 atoms): 78 to 1,278 s each on 8 vCPUs (AMD EPYC, AMD EPYC 9755, Intel Xeon, Intel Xeon 6975P-C).", "r²SCAN+rVV10 single point, with a search for lower electronic states, in the DFT code, 3 runs (96 to 111 atoms): 364 to 4,414 s each on 8 vCPUs (AMD EPYC, Intel Xeon).", "r²SCAN+rVV10 single point, with a search for lower electronic states, in the DFT code, 4 runs (96 to 111 atoms): 173 to 535 s each on 16 vCPUs (AMD EPYC, Intel Xeon).", "rev-vdW-DF2 stresses of the perfect crystal, for its lattice, in the DFT code (6 atoms): 64 s on 16 vCPUs (AMD EPYC).", "rev-vdW-DF2 single point, with a search for lower electronic states, in the DFT code, 7 runs (96 to 111 atoms): 246 to 915 s each on 8 vCPUs (AMD EPYC, AMD EPYC 9755, Intel Xeon).", "RPBE+D4 stresses of the perfect crystal, for its lattice, in the DFT code (6 atoms): 67 s on 16 vCPUs (AMD EPYC).", "RPBE+D4 single point, with a search for lower electronic states, in the DFT code, 7 runs (96 to 111 atoms): 204 to 750 s each on 8 vCPUs (AMD EPYC 9755, Intel Xeon).", "r²SCAN+rVV10 single point, with a search for lower electronic states, in the DFT code, 2 runs (111 atoms): 33 to 40 s each on one H100."]}